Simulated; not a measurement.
{"formula": "Sr5Pt2", "space_group": "C2/c", "property": "orbital make-up of the electronic states", "method": {"name": "r²SCAN, with Löwdin's projections of the states", "program": "our DFT code", "known_error": "In our tests on 61 crystals, our DFT code and VASP agreed within 0.05 eV on a centre and 1 point on a share nine times in ten, but another choice of orbitals often changes a share by 10 to 60% of itself, and typically moves a centre by 0.1 eV, or by 0.3 for an early metal's d and 0.7 for a metal's p."}, "notes": ["Our DFT code projects the states on free atoms' orbitals, made orthogonal by Löwdin's method, and our own script averages over energy, so counts and shares are approximate.", "A shell's centre is the mean energy of the middle 80% of its filled states, over all its element's atoms, and its marks are the means around their 10% and 90% points. Its count includes its share of the bonds, so a formally empty shell has one too.", "Energies are from the Fermi level, and states are counted down to −12 eV. A shell may have gaps between its marks, so its centre is a mean and needn't be a level. Weight in a distant band can pull a mark far out, and the centre too.", "Densities of states are of both spins, and are converged to about 5%, except beside narrow peaks and in dips. Those at the Fermi level are averaged over about 0.1 eV, so beside a steep edge they take in its tail.", "The rest of the states lies in shells that aren't named, such as most elements' outer s, or in no orbital, as between the atoms. Most metals' empty p shells aren't projected on, so their neighbours' counts and shares take in part of that weight.", "The empty d shell of Sr is projected on for the shares, and not for the counts.", "The d shell of Sr is wide enough to take in part of the neighbours' states, so its weight at the Fermi level can be too high.", "These states are calculated without spin–orbit coupling, which would split Pt 5d."], "structure": {"cell": {"a": 17.385, "b": 7.159, "c": 8.051, "beta": 97.03}, "sites": [["Sr", "4e", 0, 0.0647, 0.25], ["Sr", "8f", 0.091, 0.4039, 0.9131], ["Sr", "8f", 0.2143, 0.0766, 0.3234], ["Pt", "8f", 0.1118, 0.2134, 0.585]], "relaxed_in": "r²SCAN", "starting_structure": "a calculated one from the Open Quantum Materials Database"}, "values": {"filled_shells": {"Pt 5d": {"electrons_per_atom": 9.6, "centre_eV": -2.87, "lower_mark_eV": -3.1, "upper_mark_eV": -2.7}}, "states_at_the_fermi_level_per_eV_per_atom": 0.55, "mean_states_per_eV_per_atom_in_ranges_from_the_fermi_level": {"−1.5 to 0 eV": 0.49, "−0.3 to 0 eV": 0.43, "0 to 0.3 eV": 0.61, "0 to 1.5 eV": 1.0}, "shares_at_the_fermi_level_percent": {"Sr 4d": 67, "Pt 5d": 5, "the rest": 28}, "states_at_the_fermi_level_per_eV_per_atom_of_its_element": {"Sr 4d": 0.52, "Pt 5d": 0.091}}, "ground_state": {"method": "r²SCAN", "program": "our DFT code", "energy_above_hull_meV_per_atom": 7, "magnetic_order": "none"}, "notes_on_the_results": {"notes": ["Within 1.5 eV of the Fermi level the density of states, per eV and atom and averaged over about 0.1 eV, is highest (1.50) at +0.85 eV. Within 1.5 eV of the Fermi level it is lowest (0.35) at −0.25 eV."]}, "run_times": {"this_property": ["Our DFT code, r²SCAN single point with density of states, 2 runs (14 atoms, 180 k-points, 900-point k-mesh for the density of states): 87 s to 2.0 min each on 16 vCPUs (AMD EPYC).", "Of these, the runs added for the analysis of the shells (methods run: r²SCAN) used 23 vCPU-minutes.", "Of these, the runs added for the analysis of the Fermi level (methods run: r²SCAN) used 32 vCPU-minutes.", "A calculation may also rest on runs that weren't added for it."]}}